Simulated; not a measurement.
{"material": "Dy on 3C-SiC(110)", "family": "contacts to silicon carbide", "design": {"semiconductor": "3C-SiC", "face": "(110)", "contact": "Dy"}, "name": "Dy on 3C-SiC(110)", "semiconductor": "3C-SiC", "semiconductor_face": "(110)", "contact": "Dy", "contact_structure": "hcp", "contact_space_group": "P6_3/mmc", "spin": "none, so any magnetic order is left out", "terminating_element": null, "segregated_element": null, "method": "Periodic cells of alternating semiconductor and contact, each with two interfaces and its own orientation of the contact, which takes the strain. The learned potential PET-MAD chose each cell's endings and arrangement. Our DFT code then relaxed all but the semiconductor's middle in r²SCAN (PAW, 480 eV). A barrier joins r²SCAN's Fermi level to the bulk's HSE06 band edges through the electrostatic potential in that middle, with spin–orbit coupling in the valence edge. It and the interface energy are means of the cell's two interfaces. The interface energy is against the bulk semiconductor and the strained contact, whose strain energy is the learned potential's, at the chemical potentials given, which are in the middle of any range that is left free, and against the pure element for any added atoms. That with no reservoir has each cell at the potentials that favour it least, of those that the two crystals allow. A relaxation has settled once its forces are under 0.12 eV/Å and the next step promises under 0.03 eV, or once they are under 0.35 eV/Å and two steps have gained under 0.03 eV.", "check_against_measurements": {"summary": "This method failed its comparison with measurements on such contacts. Against 8 published barriers of cleanly laid or reacted contacts on bare 6H-SiC, it was 0.39 eV off (root mean square), and 0.18 eV too high on average. Seven more, on oxygen-covered 3C-SiC, were 0.71 eV too low. Over all 15, the difference between two contacts was 0.51 eV off, which is worse than the 0.41 eV of predicting none, and had the right sign in only 12 of 23 pairs that differ by 0.2 eV or more. Most compounds, and interface energies, are unchecked. The calculated gaps are 0.11 to 0.14 eV under the measured ones in Hara's thesis (Kyoto University). So these values are this method's, and aren't known to be a real contact's.", "properties": {}}, "known_limit": "Where our DFT code holds a lanthanide's 4f shell in the core, it uses pslibrary's PAW files with an added f projector. That projector was set by agreement with VASP, so a repeat in VASP isn't wholly independent.", "notes": ["the 4f electrons of Dy are held in the core, as for a trivalent atom", "every interface is clean and at 0 K; the search lets the outer 3 to 4 Å of each crystal mix, which for a reactive metal can take up most or all of the contact, as that may be only 11 Å thick", "the search is short and can miss the lowest arrangement, and the barriers have no image lowering or band bending", "the k-mesh is shifted to leave out the zone's centre, so states at a band's very edge aren't sampled; a negative barrier means that the Fermi level lies in the band, and its size is rough", "VASP supplied the band edges' small steps from the k-mesh to the true extrema, and the spin–orbit shift", "the learned potential was given Y in place of Dy"], "caution": "Some of these results are doubtful; see the notes after them.", "electron_barrier_eV": 0.73, "hole_barrier_eV": 1.49, "hse06_band_gap_eV": 2.22, "interface_energy_J_per_m2": 0.69, "interface_energy_with_no_reservoir_J_per_m2": 0.72, "values_are": "means over the cells", "cells_without_a_result": 0, "barrier_standard_error_eV": 0.19, "barrier_standard_error_is": "from the 0.27 eV by which such a contact's cells usually scatter", "chemical_potentials_against_the_elements_eV": {"Si": -0.36, "C": -0.36, "Dy": 0.0}, "cells": [{"contact_face": "(10-10)", "contact_strains_percent": [3.8, -4.7], "area_angstrom2": 40.2, "formula": "C38Dy20Si37", "electron_barrier_eV": 0.6, "hole_barrier_eV": 1.62, "interface_energy_J_per_m2": 0.53, "rough_electron_barriers_at_the_semiconductors_upper_and_lower_faces_from_the_field_in_its_middle_eV": [0.36, 0.84], "k_mesh": [6, 4, 1], "largest_force_eV_per_angstrom": 0.05, "relaxation_settled": true, "thickest_mixed_layer_angstrom": 2.8, "contact_atoms": 20, "contact_atoms_over_3.6_angstrom_from_the_semiconductors": 9, "structure_from_the_learned_potential": {"lattice_angstrom": [[3.079, 4.354, 0.0], [-6.157, 4.354, 0.0], [2.786, -1.427, 35.201]], "species": ["Dy", "Dy", "Dy", "Dy", "Dy", "Dy", "C", "Si", "C", "Si", "Si", "C", "Si", "C", "Si", "C", "C", "Si", "Si", "C", "Si", "C", "Si", "C", "Si", "C", "Si", "C", "Si", "C", "Si", "C", "Si", "C", "Si", "C", "Si", "C", "Si", "C", "Si", "C", "Si", "C", "Si", "C", "Si", "C", "Si", "C", "Si", "C", "Si", "C", "Si", "C", "Si", "C", "Si", "C", "Si", "C", "Si", "C", "Si", "C", "Si", "C", "Si", "C", "Si", "C", "Si", "C", "Si", "C", "Si", "C", "Dy", "Dy", "C", "C", "Dy", "Dy", "Si", "Dy", "Dy", "Dy", "Dy", "Dy", "Dy", "Dy", "Dy", "Dy", "Dy"], "cartesian_positions_angstrom": [[-1.655, 7.094, -14.299], [1.463, 4.876, -13.846], [-3.492, 5.121, -12.354], [-0.134, 2.75, -11.165], [-0.219, 6.041, -10.789], [-3.213, 8.28, -10.533], [-4.389, 5.714, -10.215], [-2.816, 4.66, -9.784], [0.021, 3.323, -8.598], [1.536, 2.198, -8.51], [-1.477, 2.201, -8.49], [-3.09, 3.236, -8.491], [-1.649, 6.552, -8.338], [-3.11, 7.617, -8.351], [0.012, 4.346, -7.013], [-1.538, 1.1, -6.949], [-4.625, 5.434, -6.953], [-0.007, 0.012, -6.916], [-3.097, 4.335, -6.915], [-1.539, 5.405, -6.884], [-1.544, 6.526, -5.368], [-3.085, 3.257, -5.384], [-4.616, 6.534, -5.401], [-3.078, 7.624, -5.372], [-1.536, 2.181, -5.399], [0.005, 3.273, -5.421], [-3.079, 4.354, -3.848], [-1.539, 5.442, -3.848], [-6.157, 4.354, -3.848], [-4.618, 5.442, -3.848], [0.0, 4.354, -3.848], [-1.539, 1.088, -3.848], [-1.539, 6.531, -2.309], [-3.079, 3.265, -2.309], [-4.618, 6.531, -2.309], [-3.079, 7.619, -2.309], [-1.539, 2.177, -2.309], [0.0, 3.265, -2.309], [-3.079, 4.354, -0.77], [-1.539, 5.442, -0.77], [-6.157, 4.354, -0.77], [-4.618, 5.442, -0.77], [0.0, 4.354, -0.77], [-1.539, 1.088, -0.77], [-1.539, 6.531, 0.77], [-3.079, 3.265, 0.77], [-4.618, 6.531, 0.77], [-3.079, 7.619, 0.77], [-1.539, 2.177, 0.77], [0.0, 3.265, 0.77], [-3.079, 4.354, 2.309], [-1.539, 5.442, 2.309], [-6.157, 4.354, 2.309], [-4.618, 5.442, 2.309], [0.0, 4.354, 2.309], [-1.539, 1.088, 2.309], [-1.539, 6.531, 3.848], [-3.079, 3.265, 3.848], [-4.618, 6.531, 3.848], [-3.079, 7.619, 3.848], [-1.539, 2.177, 3.848], [0.0, 3.265, 3.848], [-3.08, 4.333, 5.395], [-1.54, 5.434, 5.374], [-6.151, 4.392, 5.383], [-4.589, 5.448, 5.37], [-0.015, 4.315, 5.423], [-1.568, 1.065, 5.414], [1.559, 2.252, 6.864], [-0.038, 3.197, 6.87], [-1.627, 6.548, 6.872], [-3.066, 7.717, 6.942], [-1.526, 2.078, 7.017], [-3.053, 3.245, 7.043], [-2.72, 4.789, 8.258], [-4.482, 5.602, 8.398], [-5.968, 4.437, 8.566], [-1.393, 1.156, 8.776], [0.05, 3.287, 9.173], [-0.43, 6.604, 9.537], [-1.992, 4.375, 9.94], [-2.552, 7.86, 10.174], [-3.825, 5.68, 10.639], [2.065, 5.005, 11.283], [-1.917, 7.566, 11.903], [-1.566, 4.275, 12.358], [1.176, 2.384, 13.65], [-1.862, 7.785, 14.635], [1.129, 5.663, 14.667], [-3.491, 5.666, 16.749], [-0.447, 3.514, 16.74], [2.686, 4.565, 17.794], [-0.449, 6.78, 17.874], [1.145, 2.389, 19.944], [-1.973, 4.594, 19.85]]}, "structure_relaxed_in_r2scan": {"lattice_angstrom": [[3.079, 4.354, 0.0], [-6.157, 4.354, 0.0], [2.75, -1.356, 34.906]], "species": ["Dy", "Dy", "Dy", "Dy", "Dy", "Dy", "C", "Si", "C", "Si", "Si", "C", "Si", "C", "Si", "C", "C", "Si", "Si", "C", "Si", "C", "Si", "C", "Si", "C", "Si", "C", "Si", "C", "Si", "C", "Si", "C", "Si", "C", "Si", "C", "Si", "C", "Si", "C", "Si", "C", "Si", "C", "Si", "C", "Si", "C", "Si", "C", "Si", "C", "Si", "C", "Si", "C", "Si", "C", "Si", "C", "Si", "C", "Si", "C", "Si", "C", "Si", "C", "Si", "C", "Si", "C", "Si", "C", "Si", "C", "Dy", "Dy", "C", "C", "Dy", "Dy", "Si", "Dy", "Dy", "Dy", "Dy", "Dy", "Dy", "Dy", "Dy", "Dy", "Dy"], "cartesian_positions_angstrom": [[-1.576, 7.033, -14.21], [1.557, 4.805, -13.823], [-3.438, 5.075, -12.376], [-0.08, 2.696, -11.077], [-0.192, 5.995, -10.722], [-3.134, 8.235, -10.579], [-4.403, 5.708, -10.212], [-2.842, 4.644, -9.801], [0.019, 3.336, -8.587], [1.538, 2.216, -8.507], [-1.474, 2.203, -8.5], [-3.099, 3.237, -8.508], [-1.662, 6.552, -8.338], [-3.111, 7.629, -8.368], [0.016, 4.353, -7.004], [-1.539, 1.11, -6.943], [-4.629, 5.44, -6.953], [-0.013, 0.018, -6.92], [-3.104, 4.337, -6.914], [-1.543, 5.408, -6.883], [-1.549, 6.528, -5.367], [-3.088, 3.258, -5.384], [-4.618, 6.536, -5.401], [-3.081, 7.626, -5.373], [-1.536, 2.184, -5.4], [0.004, 3.275, -5.416], [-3.079, 4.354, -3.848], [-1.539, 5.442, -3.848], [-6.157, 4.354, -3.848], [-4.618, 5.442, -3.848], [0.0, 4.354, -3.848], [-1.539, 1.088, -3.848], [-1.539, 6.531, -2.309], [-3.079, 3.265, -2.309], [-4.618, 6.531, -2.309], [-3.079, 7.619, -2.309], [-1.539, 2.177, -2.309], [0.0, 3.265, -2.309], [-3.079, 4.354, -0.77], [-1.539, 5.442, -0.77], [-6.157, 4.354, -0.77], [-4.618, 5.442, -0.77], [0.0, 4.354, -0.77], [-1.539, 1.088, -0.77], [-1.539, 6.531, 0.77], [-3.079, 3.265, 0.77], [-4.618, 6.531, 0.77], [-3.079, 7.619, 0.77], [-1.539, 2.177, 0.77], [0.0, 3.265, 0.77], [-3.079, 4.354, 2.309], [-1.539, 5.442, 2.309], [-6.157, 4.354, 2.309], [-4.618, 5.442, 2.309], [0.0, 4.354, 2.309], [-1.539, 1.088, 2.309], [-1.539, 6.531, 3.848], [-3.079, 3.265, 3.848], [-4.618, 6.531, 3.848], [-3.079, 7.619, 3.848], [-1.539, 2.177, 3.848], [0.0, 3.265, 3.848], [-3.08, 4.335, 5.394], [-1.542, 5.44, 5.38], [-6.16, 4.391, 5.385], [-4.592, 5.442, 5.374], [-0.011, 4.323, 5.415], [-1.569, 1.076, 5.413], [1.56, 2.237, 6.87], [-0.03, 3.207, 6.871], [-1.624, 6.562, 6.877], [-3.081, 7.713, 6.944], [-1.52, 2.09, 7.019], [-3.052, 3.25, 7.052], [-2.732, 4.773, 8.282], [-4.497, 5.576, 8.412], [-5.994, 4.439, 8.559], [-1.391, 1.188, 8.747], [0.12, 3.33, 9.153], [-0.461, 6.595, 9.568], [-1.996, 4.367, 9.966], [-2.656, 7.857, 10.173], [-3.849, 5.632, 10.666], [2.037, 5.133, 11.214], [-2.053, 7.604, 11.915], [-1.45, 4.294, 12.408], [1.296, 2.354, 13.619], [-1.666, 7.71, 14.591], [1.287, 5.603, 14.606], [-3.455, 5.683, 16.685], [-0.452, 3.555, 16.534], [2.76, 4.551, 17.646], [-0.365, 6.766, 17.738], [1.161, 2.423, 19.77], [-1.911, 4.583, 19.62]]}}, {"contact_face": "(0001)", "contact_strains_percent": [-2.1, -4.1], "area_angstrom2": 53.6, "formula": "C48Dy30Si48", "electron_barrier_eV": 0.86, "hole_barrier_eV": 1.36, "interface_energy_J_per_m2": 0.84, "k_mesh": [6, 4, 1], "largest_force_eV_per_angstrom": 0.119, "relaxation_settled": true, "thickest_mixed_layer_angstrom": 0.0, "contact_atoms": 30, "contact_atoms_over_3.6_angstrom_from_the_semiconductors": 20, "structure_from_the_learned_potential": {"lattice_angstrom": [[-6.157, 0.0, 0.0], [-3.079, -8.707, 0.0], [0.503, 3.933, 36.19]], "species": ["Dy", "Dy", "Dy", "Dy", "Dy", "Dy", "Dy", "Dy", "Dy", "Dy", "C", "C", "Si", "Si", "Si", "Si", "C", "C", "Si", "Si", "C", "C", "C", "C", "Si", "Si", "Si", "C", "Si", "C", "Si", "C", "Si", "C", "Si", "C", "Si", "C", "Si", "C", "Si", "C", "Si", "C", "Si", "C", "Si", "C", "Si", "C", "Si", "C", "Si", "C", "Si", "C", "Si", "C", "Si", "C", "Si", "C", "Si", "C", "Si", "C", "Si", "C", "Si", "C", "Si", "C", "Si", "C", "Si", "C", "Si", "C", "Si", "C", "Si", "C", "Si", "C", "Si", "C", "Si", "C", "Si", "C", "Si", "Si", "C", "C", "C", "C", "Si", "Si", "C", "C", "Si", "Si", "Si", "Si", "C", "C", "Dy", "Dy", "Dy", "Dy", "Dy", "Dy", "Dy", "Dy", "Dy", "Dy", "Dy", "Dy", "Dy", "Dy", "Dy", "Dy", "Dy", "Dy", "Dy", "Dy"], "cartesian_positions_angstrom": [[-2.018, -4.48, -13.71], [-8.157, -8.025, -13.703], [-5.12, -2.804, -13.658], [-2.062, -0.979, -13.65], [-5.146, -6.247, -13.618], [-3.055, -6.248, -10.874], [-3.064, -2.794, -10.75], [-6.16, -1.004, -10.721], [-6.141, -4.375, -10.452], [-6.155, -7.998, -10.4], [-3.08, -1.108, -8.563], [-3.081, -5.363, -8.559], [-4.662, -2.123, -8.415], [-1.495, -2.123, -8.411], [-7.716, -6.463, -8.408], [-4.6, -6.461, -8.413], [-6.157, -1.042, -8.411], [-6.16, -5.478, -8.406], [-3.079, -0.016, -6.995], [-3.079, -4.345, -6.986], [-4.627, -3.279, -6.925], [-4.615, -7.628, -6.925], [-1.532, -3.278, -6.922], [-7.701, -7.629, -6.923], [-3.078, -8.703, -6.924], [-6.158, -4.367, -6.925], [-7.695, -6.528, -5.387], [-6.158, -1.087, -5.377], [-4.619, -6.528, -5.388], [-3.079, -1.085, -5.412], [-4.618, -2.174, -5.388], [-6.157, -5.441, -5.378], [-1.539, -2.174, -5.387], [-3.079, -5.436, -5.413], [-6.157, -4.354, -3.848], [-7.696, -7.619, -3.848], [-3.079, -4.354, -3.848], [-4.618, -7.619, -3.848], [-3.079, 0.0, -3.848], [-4.618, -3.265, -3.848], [0.0, 0.0, -3.848], [-1.539, -3.265, -3.848], [-4.618, -2.177, -2.309], [-6.157, -5.442, -2.309], [-1.539, -2.177, -2.309], [-3.079, -5.442, -2.309], [-4.618, -6.531, -2.309], [-3.079, -1.088, -2.309], [-7.696, -6.531, -2.309], [-6.157, -1.088, -2.309], [-3.079, 0.0, -0.77], [-4.618, -3.265, -0.77], [0.0, 0.0, -0.77], [-1.539, -3.265, -0.77], [-3.079, -4.354, -0.77], [-4.618, -7.619, -0.77], [-6.157, -4.354, -0.77], [-7.696, -7.619, -0.77], [-4.618, -6.531, 0.77], [-3.079, -1.088, 0.77], [-7.696, -6.531, 0.77], [-6.157, -1.088, 0.77], [-1.539, -2.177, 0.77], [-3.079, -5.442, 0.77], [-4.618, -2.177, 0.77], [-6.157, -5.442, 0.77], [-3.079, -4.354, 2.309], [-4.618, -7.619, 2.309], [-6.157, -4.354, 2.309], [-7.696, -7.619, 2.309], [0.0, 0.0, 2.309], [-1.539, -3.265, 2.309], [-3.079, 0.0, 2.309], [-4.618, -3.265, 2.309], [-1.539, -2.177, 3.848], [-3.079, -5.442, 3.848], [-4.618, -2.177, 3.848], [-6.157, -5.442, 3.848], [-7.696, -6.531, 3.848], [-6.157, -1.088, 3.848], [-4.618, -6.531, 3.848], [-3.079, -1.088, 3.848], [0.001, 0.002, 5.387], [-1.539, -3.259, 5.413], [-3.078, 0.002, 5.387], [-4.618, -3.266, 5.377], [-6.156, -4.352, 5.388], [-7.696, -7.619, 5.376], [-3.079, -4.352, 5.387], [-4.618, -7.617, 5.411], [-4.618, -2.191, 6.926], [-7.697, -6.526, 6.922], [-3.076, -5.453, 6.921], [-3.087, -1.102, 6.923], [-6.161, -5.452, 6.924], [-6.149, -1.102, 6.923], [-1.54, -2.169, 6.986], [-4.619, -6.548, 6.994], [-4.616, -3.306, 8.406], [-7.697, -7.578, 8.406], [-3.057, -4.29, 8.407], [-6.176, -4.289, 8.413], [-6.198, -8.655, 8.413], [-9.192, -8.657, 8.414], [-1.538, -3.19, 8.556], [-4.616, -7.638, 8.564], [-4.621, -5.816, 10.394], [-4.628, -2.188, 10.446], [-7.696, -7.527, 10.714], [-1.549, -0.614, 10.748], [-1.557, -4.072, 10.872], [-5.617, -4.062, 13.605], [-5.625, -7.501, 13.643], [-5.646, -0.619, 13.649], [-2.61, -5.838, 13.703], [-2.592, -2.29, 13.71], [-7.688, -7.558, 16.604], [-4.614, -5.795, 16.612], [-1.527, -4.064, 16.607], [-4.617, -2.33, 16.609], [-1.529, -0.568, 16.622], [-5.657, -7.526, 19.569], [-2.575, -5.81, 19.576], [-5.65, -4.048, 19.575], [-2.579, -2.318, 19.579], [-5.643, -0.582, 19.575]]}, "structure_relaxed_in_r2scan": {"lattice_angstrom": [[-6.157, 0.0, 0.0], [-3.079, -8.707, 0.0], [0.501, 3.918, 35.754]], "species": ["Dy", "Dy", "Dy", "Dy", "Dy", "Dy", "Dy", "Dy", "Dy", "Dy", "C", "C", "Si", "Si", "Si", "Si", "C", "C", "Si", "Si", "C", "C", "C", "C", "Si", "Si", "Si", "C", "Si", "C", "Si", "C", "Si", "C", "Si", "C", "Si", "C", "Si", "C", "Si", "C", "Si", "C", "Si", "C", "Si", "C", "Si", "C", "Si", "C", "Si", "C", "Si", "C", "Si", "C", "Si", "C", "Si", "C", "Si", "C", "Si", "C", "Si", "C", "Si", "C", "Si", "C", "Si", "C", "Si", "C", "Si", "C", "Si", "C", "Si", "C", "Si", "C", "Si", "C", "Si", "C", "Si", "C", "Si", "Si", "C", "C", "C", "C", "Si", "Si", "C", "C", "Si", "Si", "Si", "Si", "C", "C", "Dy", "Dy", "Dy", "Dy", "Dy", "Dy", "Dy", "Dy", "Dy", "Dy", "Dy", "Dy", "Dy", "Dy", "Dy", "Dy", "Dy", "Dy", "Dy", "Dy"], "cartesian_positions_angstrom": [[-2.002, -4.421, -13.64], [-8.139, -7.978, -13.693], [-5.1, -2.719, -13.613], [-2.011, -0.909, -13.574], [-5.184, -6.181, -13.552], [-3.056, -6.16, -10.872], [-3.046, -2.712, -10.696], [-6.17, -0.826, -10.606], [-6.15, -4.254, -10.444], [-6.15, -7.921, -10.327], [-3.075, -1.115, -8.59], [-3.08, -5.339, -8.57], [-4.67, -2.137, -8.422], [-1.482, -2.135, -8.412], [-7.746, -6.48, -8.421], [-4.57, -6.471, -8.42], [-6.154, -1.042, -8.362], [-6.161, -5.513, -8.469], [-3.078, -0.02, -6.992], [-3.08, -4.347, -6.976], [-4.628, -3.286, -6.925], [-4.615, -7.623, -6.921], [-1.529, -3.288, -6.921], [-7.7, -7.624, -6.918], [-3.078, -8.689, -6.898], [-6.157, -4.387, -6.947], [-7.692, -6.529, -5.384], [-6.158, -1.086, -5.369], [-4.622, -6.528, -5.384], [-3.078, -1.09, -5.417], [-4.623, -2.18, -5.389], [-6.157, -5.443, -5.385], [-1.534, -2.18, -5.387], [-3.078, -5.44, -5.41], [-6.157, -4.354, -3.848], [-7.696, -7.619, -3.848], [-3.079, -4.354, -3.848], [-4.618, -7.619, -3.848], [-3.079, 0.0, -3.848], [-4.618, -3.265, -3.848], [0.0, 0.0, -3.848], [-1.539, -3.265, -3.848], [-4.618, -2.177, -2.309], [-6.157, -5.442, -2.309], [-1.539, -2.177, -2.309], [-3.079, -5.442, -2.309], [-4.618, -6.531, -2.309], [-3.079, -1.088, -2.309], [-7.696, -6.531, -2.309], [-6.157, -1.088, -2.309], [-3.079, 0.0, -0.77], [-4.618, -3.265, -0.77], [0.0, 0.0, -0.77], [-1.539, -3.265, -0.77], [-3.079, -4.354, -0.77], [-4.618, -7.619, -0.77], [-6.157, -4.354, -0.77], [-7.696, -7.619, -0.77], [-4.618, -6.531, 0.77], [-3.079, -1.088, 0.77], [-7.696, -6.531, 0.77], [-6.157, -1.088, 0.77], [-1.539, -2.177, 0.77], [-3.079, -5.442, 0.77], [-4.618, -2.177, 0.77], [-6.157, -5.442, 0.77], [-3.079, -4.354, 2.309], [-4.618, -7.619, 2.309], [-6.157, -4.354, 2.309], [-7.696, -7.619, 2.309], [0.0, 0.0, 2.309], [-1.539, -3.265, 2.309], [-3.079, 0.0, 2.309], [-4.618, -3.265, 2.309], [-1.539, -2.177, 3.848], [-3.079, -5.442, 3.848], [-4.618, -2.177, 3.848], [-6.157, -5.442, 3.848], [-7.696, -6.531, 3.848], [-6.157, -1.088, 3.848], [-4.618, -6.531, 3.848], [-3.079, -1.088, 3.848], [0.005, -0.005, 5.392], [-1.539, -3.263, 5.411], [-3.082, -0.005, 5.39], [-4.618, -3.266, 5.389], [-6.153, -4.353, 5.386], [-7.696, -7.619, 5.37], [-3.082, -4.352, 5.386], [-4.617, -7.622, 5.419], [-4.617, -2.213, 6.955], [-7.696, -6.515, 6.899], [-3.073, -5.448, 6.92], [-3.087, -1.112, 6.928], [-6.16, -5.45, 6.921], [-6.146, -1.111, 6.933], [-1.536, -2.172, 6.98], [-4.617, -6.551, 6.995], [-4.614, -3.341, 8.483], [-7.698, -7.573, 8.367], [-3.028, -4.306, 8.424], [-6.201, -4.305, 8.422], [-6.211, -8.664, 8.418], [-9.185, -8.665, 8.432], [-1.535, -3.17, 8.57], [-4.62, -7.641, 8.597], [-4.617, -5.739, 10.346], [-4.631, -2.07, 10.456], [-7.677, -7.346, 10.611], [-1.573, -0.522, 10.723], [-1.548, -3.972, 10.873], [-5.59, -3.999, 13.595], [-5.676, -7.446, 13.616], [-5.674, -0.53, 13.665], [-2.614, -5.776, 13.712], [-2.599, -2.226, 13.695], [-7.683, -7.514, 16.476], [-4.615, -5.736, 16.457], [-1.524, -4.011, 16.453], [-4.624, -2.269, 16.47], [-1.526, -0.515, 16.515], [-5.652, -7.477, 19.354], [-2.59, -5.793, 19.304], [-5.654, -4.008, 19.325], [-2.587, -2.298, 19.371], [-5.625, -0.543, 19.358]]}}], "notes_on_the_results": {"notes": ["in 1 of its 2 cells the two crystals have mixed, so the interface isn't abrupt: the barrier there is that of the mixed layer found, and not of the contact's own crystal and face, and the interface energy includes the heat of that reaction, as far as this thin cell and short search let it go", "the search could add or remove atoms at the chemical potentials given, as if from a reservoir, and the interface energy includes what that gained; had the two crystals been their only source, with pure elements left over, the same cells would give 0.72 J/m², or less if those elements reacted in turn"]}, "run_times": ["structure search with the learned potential PET-MAD, 3 runs (95 to 156 atoms): 612 to 825 s each on 16 vCPUs (AMD EPYC).", "r²SCAN relaxation in our DFT code, 2 runs (95 to 126 atoms): 83 to 101 s each on 16 vCPUs (Intel Xeon).", "r²SCAN single point in our DFT code (95 atoms): 271 s on 16 vCPUs (Intel Xeon).", "r²SCAN single point in our DFT code (126 atoms): 144 s on 16 vCPUs (Intel Xeon)."]}